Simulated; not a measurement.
{"formula": "Ca4Bi2O", "space_group": "I4/mmm", "property": "point defect", "of": {"defect": "Li on Ca's site", "site": ["Ca", "4c", 0, 0.5, 0]}, "method": {"name": "r²SCAN+rVV10 supercell at one k-point, searched from several starting structures in PBEsol, corrected for its size, and set against HSE06's band edges", "program": "VASP 6.6.1, with our DFT code for the band edges and the permittivity, and pydefect 0.10.1 for the correction", "known_error": "Twenty-four acceptors' levels were 0.26 eV from measured ones on average, and mostly too deep; formation energies were 0.5 eV off for Schottky and Frenkel pairs, nearly all in halides, and a like calculation of neutral oxygen vacancies was 0.8 eV off."}, "notes": ["Only the nearest neighbours are listed, so longer bonds may be left out.", "The remaining notes are on the crystal's structure and ground state.", "Without spin–orbit coupling, the gap in r²SCAN+rVV10 of a compound of Pb, Bi or Po can be far wider than the real one, as it is in PbTe and Bi₂Te₃.", "With spin–orbit coupling a gap in r²SCAN+rVV10 is usually too narrow, so it needn't be nearer the real one than the gap without."], "caution": "Some of these results are doubtful; see the notes after them.", "values": {"host_band_gap_eV": 1.43, "stable_charges": [0, -1], "transition_levels": [{"charges": "0/-1", "above_valence_band_eV": 0.01, "below_conduction_band_eV": 1.42, "kind": "shallow acceptor"}], "formation_energy_with_fermi_level_at_valence_band_top_eV": {"0": 0.72, "-1": 0.72}, "formation_energy_with_fermi_level_in_mid_gap_eV": 0.01, "growth_for_these_energies": {"favours_the_defect": "most", "chemical_potentials_from_elements_at_0_K_eV": {"Li": -0.99, "Ca": -1.91}, "in_equilibrium_with": ["solid CaO from the Materials Project", "solid CaBi₂ from the Materials Project", "solid LiCaBi from the Materials Project"]}}, "structure": {"cell": {"a": 4.715, "c": 16.432}, "sites": [["Ca", "4c", 0, 0.5, 0], ["Ca", "4e", 0, 0, 0.1632], ["Bi", "4e", 0, 0, 0.3594], ["O", "2a", 0, 0, 0]], "relaxed_in": "r²SCAN+rVV10", "starting_structure": "a calculated one from the Materials Project"}, "ground_state": {"method": "r²SCAN+rVV10", "program": "our DFT code", "energy_above_hull_meV_per_atom": 0, "magnetic_order": "none"}, "notes_on_the_results": {"notes": ["Charges from +1 to −1 were calculated, in a supercell of 49 atoms whose images lie 10.5 Å apart. There, at one mean-value k-point, away from Γ, VASP relaxed nine defect structures with PBEsol, and then, with r²SCAN+rVV10, the best at each charge that the defect held. A relaxation stops, often at its first step in the second functional, once it is predicted to gain under 4 meV more in the first or 8 meV in the second, and that gain is counted. One that runs out of steps may have up to 50 meV left. The size correction (after Kumagai and Oba) uses a static permittivity of 18 to 44 by axis. Of two sites it is on the one that is lowest at a charge of −1, by 0.19 eV in PBEsol. Its other charges were started only there, and on another site its levels may differ.", "Aligned by the mean electrostatic potential, HSE06's valence-band top lies 0.15 eV below r²SCAN+rVV10's, and its conduction-band bottom 0.16 eV above r²SCAN+rVV10's, whose gap is 1.11 eV with the supercell's settings. These values leave out spin–orbit coupling, which narrows the ground state's gap by 0.52 eV. Unless it is said below, a deep level stays put while those edges move, so its depth changes by that edge's shift.", "The level (0/−1) is shallow: no deeper state of its hole was found by a search that began in PBEsol, and a hydrogen-like model with a calculated band mass of 0.34 free-electron masses binds it by under 0.01 eV.", "At a charge of −1, it has 2 O at 2.36 to 2.39 Å and 4 Bi at 3.32 Å, where Ca had 2 O at 2.36 Å and 4 Bi at 3.30 Å.", "These numbers aren't settled, and are only for information. With the Fermi level at the valence-band top, the formation energy came out at 3.68 eV at a charge of +1.", "O₂ is taken as no richer than at 1000 K and 1 bar, and all else is at 0 K. With the Fermi level less than 0.70 eV below the conduction-band bottom its energy is below zero, so it would form until it had pushed the Fermi level back."]}, "run_times": {"this_property": ["Our DFT code, r²SCAN single point, 2 runs (7 atoms): 5 s (75 k-points) and 6 s (243 k-points) on 4 vCPUs (AMD EPYC).", "Our DFT code, r²SCAN single point with band energies, 4 runs (7 atoms): from 5 s (75 k-points, bands at 12 k-points) to 8 s (75 k-points, bands at 39 k-points) on 4 vCPUs (AMD EPYC), summing to 25 s.", "Our DFT code, HSE06 single point with band energies (7 atoms, 147 k-points, bands at 3 k-points): 61 s on 16 vCPUs (AMD EPYC).", "Our DFT code, r²SCAN DFPT Γ-point phonons, permittivity and Born charges with their ground state (7 atoms, 147 k-points, 1,176-point k-mesh for the density and further k-points of its own for the field's response): 82 s on 16 vCPUs (AMD EPYC).", "Our DFT code, r²SCAN DFPT Γ-point phonons with their ground state (7 atoms, 512 k-points): 41 s on 16 vCPUs (AMD EPYC).", "pydefect, finite-size charge corrections, 8 runs: 2 to 3 s each on 4 vCPUs (AMD EPYC), summing to 18 s.", "Its runs, timed or not, include those on the perfect crystal, and any on an element, but not those behind its hull of competing phases."]}}